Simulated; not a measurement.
{"formula": "Sr7Zr(BO3)6", "space_group": "R-3", "property": "point defect", "of": {"defect": "Zr on Sr's site", "site": ["Sr", "3a", 0, 0, 0]}, "method": {"name": "HSE06 supercell at one k-point, with the atoms held where r²SCAN left them after a search in PBEsol, and corrected for its size", "program": "VASP 6.6.1, with our DFT code for the band gap and the permittivities, and pydefect 0.10.1 for the correction"}, "notes": ["Only the nearest neighbours are listed, so longer bonds may be left out.", "The remaining notes are on the crystal's structure and ground state.", "The gap in r²SCAN is typically 20 to 30% too narrow, by our tests."], "caution": "Some of these results are doubtful; see the notes after them.", "structure": {"cell": {"a": 12.511, "c": 9.448}, "sites": [["Sr", "3a", 0, 0, 0], ["Sr", "18f", 0.0415, 0.4618, 0.3177], ["Zr", "3b", 0, 0, 0.5], ["B", "18f", 0.055, 0.1997, 0.2426], ["O", "18f", 0.0093, 0.7441, 0.7973], ["O", "18f", 0.0423, 0.1575, 0.3837], ["O", "18f", 0.0501, 0.8678, 0.1564]], "relaxed_in": "r²SCAN", "starting_structure": "a calculated one from the Materials Cloud three-dimensional crystals database, as copied in the data set Massive Atomic Diversity"}, "values": {"host_band_gap_eV": 5.86, "stable_charges": [2, 1, 0], "further_charges_may_be_stable": true, "transition_levels": [{"charges": "+2/+1", "above_valence_band_eV": 4.93, "below_conduction_band_eV": 0.93}, {"charges": "+1/0", "above_valence_band_eV": 5.08, "below_conduction_band_eV": 0.79}]}, "ground_state": {"method": "r²SCAN", "program": "our DFT code", "energy_above_hull_meV_per_atom": 0, "magnetic_order": "none"}, "notes_on_the_results": {"notes": ["Charges from +2 to 0 were calculated, in a supercell of 64 atoms whose images lie 9.6 Å apart. There, at one mean-value k-point, away from Γ, VASP relaxed ten defect structures with PBEsol, and then, with r²SCAN, the best at each charge that the defect held. A relaxation stops, often at its first step in the second functional, once it is predicted to gain under 4 meV more in the first or 8 meV in the second, and that gain is counted. One that runs out of steps may have up to 50 meV left. The size correction (after Kumagai and Oba) uses a static permittivity of 10.5 to 11.0 by axis. Of two sites it is on the one that is lowest at a charge of +2, by 1.11 eV in PBEsol. Its other charges were started only there, and on another site its levels may differ.", "VASP then ran HSE06 on three of the defect's structures and on the perfect cell, with the atoms held. Those are the states that were stable in r²SCAN or might become so, with any other spin that lay lowest in PBEsol but that neither of the two could hold, and the hybrid hasn't tested any other charge. The valence-band top is the perfect cell's highest level, moved by r²SCAN's step from its k-point to the true top, and the gap of 5.9 eV is HSE06's by our DFT code.", "As the Fermi level rises through the gap, the defect's charge goes from +2 to +1, then 0. (+2/+1) lies 4.93 eV above the valence-band top and 0.93 eV below the conduction-band bottom. (+1/0) lies 5.08 eV above the valence-band top and 0.79 eV below the conduction-band bottom. No negative state was found to be stable in the gap.", "Counting from the valence-band top, the study from r²SCAN's energies, in the same gap, has (+2/+1) at 4.17 eV; (+1/0) unsettled at 5.75 eV. That study's energy at a charge of +1 isn't plain r²SCAN's, whose self-interaction tends to spread a carrier. The trapped electron's energy is taken from its orbital, as calculated in the same structure without that carrier. Not all of that study's levels are settled.", "At a charge of +2, it has 6 O at 2.12 Å, where Sr had 6 O at 2.52 Å. At a charge of +1, with one unpaired electron and 92% of the atoms' spin on one Zr, it has 6 O at 2.16 to 2.29 Å, where Sr had 6 O at 2.52 Å. At a charge of 0, it has 6 O at 2.09 to 2.32 Å, where Sr had 6 O at 2.52 Å, and lies 0.4 Å off the site.", "With self-interaction taken out, the study in r²SCAN traps an electron 1.70 eV from the conduction-band bottom, at a charge of +1. Methods can differ by half an eV or more on such a carrier, even on one structure.", "Where Zr has a partly filled d or f shell, its levels are less sure, since its structures and spins come from semilocal functionals, and a hybrid too can misplace such a shell. No run was made at a negative charge, since the search stops where PBEsol shows no level of the defect's own for more electrons, so such a state isn't ruled out.", "The charge +1 is stable by only 0.08 eV, which is within this method's error, so it may not be stable at all. HSE06 often makes so wide a gap too narrow, by a few tenths of an eV or, in the widest, by over 2 eV, so levels may lie further from one edge or both than is given, and one just inside the true gap may be missed."], "on_the_method": {"known_error": "This sort of defect wasn't checked systematically, but donors' levels deeper than 0.1 eV were 0.3 eV from measured ones on average, and anion vacancies' 0.5 eV."}}, "run_times": {"this_property": ["Our DFT code, r²SCAN single point (32 atoms, 3×3×3 k-mesh): 14 s on 4 vCPUs (AMD EPYC).", "Our DFT code, HSE06 single point with band energies (32 atoms, 3×3×3 k-mesh, bands at 1 k-point): 97 s on 16 vCPUs (AMD EPYC).", "Our DFT code, r²SCAN single point with band energies (32 atoms, 54 k-points, bands at 4 k-points): 9 s on 16 vCPUs (AMD EPYC).", "Our DFT code, r²SCAN DFPT Γ-point phonons, permittivity and Born charges with their ground state (32 atoms, 3×3×3 k-mesh, further k-points of its own for the field's response): 60 s on 16 vCPUs (AMD EPYC).", "pydefect, finite-size charge corrections, 16 runs: 2 to 3 s each on 4 vCPUs, summing to 34 s.", "Its runs, timed or not, include those on the perfect crystal, and the semilocal search for the defect's structures."]}}